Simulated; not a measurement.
{"formula": "LaAlSi2", "space_group": "P-3m1", "property": "Seebeck coefficient against doping and temperature", "of": {"carriers": "electrons"}, "method": {"name": "Boltzmann equation at a constant relaxation time, on r²SCAN's bands with spin–orbit coupling", "program": "The DFT code and BoltzTraP2 26.3.1", "known_error": "In our tests on six undoped semimetals at 300 K, it had the wrong sign in four, and missed the measured coefficients by 9 to 177 μV/K. In later tests with the DFT code on ScAs and WSi₂, whose bands overlap by over 1 eV, it had the right signs, and missed their small coefficients by up to 7 μV/K. Our only test on a doped crystal whose bands overlap by over 0.1 eV in r²SCAN was Cu₃SbSe₄, which is really a semiconductor, and there it missed measured coefficients by up to 340 μV/K."}, "notes": ["Each mass is that of one parabolic band with as many electrons and the same conductivity or Seebeck coefficient. Those are of the electrons alone, and count the undoped crystal's own among them.", "The values without an axis are for grains of all orientations side by side.", "While one sign of carrier conducts, the coefficient depends on how the relaxation time changes with energy, and not on its length. The second set of values has scattering in proportion to the density of states, which in doped crystals missed measurements by more, nearly always falling short, and sometimes had the wrong sign. Among undoped semimetals it had the measured sign in CoSi, NbP, NbAs, TaAs and ScAs, but on r²SCAN's bands not in Fe₂VAl.", "Doping only moves the Fermi level in the static crystal's bands, which is crude at 10²¹ per cm³. Phonon drag and polarons are left out, and whether the crystal can be so doped or so heated isn't calculated."], "caution": "Some of these results are doubtful; see the notes after them.", "values": {"seebeck_coefficient_microvolt_per_K": null}, "structure": {"cell": {"a": 4.173, "c": 11.535}, "sites": [["La", "2c", 0, 0, 0.1833], ["Al", "2d", "1/3", "2/3", 0.4196], ["Si", "2d", "1/3", "2/3", 0.0052], ["Si", "2d", "1/3", "2/3", 0.641]], "relaxed_in": "r²SCAN", "starting_structure": "a measured one from the Crystallography Open Database"}, "ground_state": {"method": "r²SCAN", "program": "dft", "energy_above_hull_meV_per_atom": 0, "magnetic_order": "none"}, "notes_on_the_results": {"notes": ["The interpolation misses further points by about 27 meV, which is more than our check allows. So the figures are only a guide, and aren't counted as this crystal's values.", "The undoped crystal's own electrons and holes change the coefficient by 10 μV/K or more up to 10²¹ per cm³ at 300 K, up to 10²¹ at 600 K and up to 10²¹ at 900 K, and the second set's often at heavier doping and lower temperature too. Those values hang on the overlap, and on giving electrons and holes the same relaxation time. r²SCAN can close a real gap.", "The bands have an overlap of 1.48 eV, against an overlap of 1.51 eV without spin–orbit coupling. A narrow gap or an overlap can change much with the method, and these results with it. r²SCAN puts empty f bands too low and filled ones too high, so these results would be unreliable if the narrow f bands of La lay near a band edge, which this calculation doesn't tell.", "Within 0.3 eV of their bottom, the conduction bands have minima at A (one valley), at L (3 valleys, 0.09 eV higher) and at a point near k = (0.1, 0.13, 0.14) (6 valleys, 0.18 eV higher). Here k is in the reciprocal axes of the conventional cell. Valleys with a barrier of under 15 meV between them count as one.", "BoltzTraP2 interpolated the bands from 732 k-points that symmetry leaves distinct, and misses further points in and around the overlap by about 27 meV.", "If the real crystal has a gap, even HSE06 may leave it too narrow or closed, since the structure was relaxed without one, which can move the bonds that set it.", "The undoped values hang on the overlap, and the coefficient above all on the assumption that electrons and holes have the same relaxation time.", "The highest power factor is sought among the dopings of 10¹⁷ to 10²¹ per cm³ that give the coefficient the carriers' own sign, and leave the Fermi level within 0.5 eV of the overlap. At 300 K it is still rising at one of those limits. At 300, 600 and 900 K its coefficient is under 100 μV/K in size, so the carriers' own conduction of heat would leave a poor thermoelectric."]}, "run_times": {"this_property": ["r²SCAN+SOC single point with band energies, 4 runs (8 atoms, 400 k-points): from 15 s (bands at 31 k-points) to 65 s (bands at 266 k-points) on 16 vCPUs (AMD EPYC), summing to 2.5 min.", "BoltzTraP2, band interpolation and Boltzmann transport (8 atoms, 15 bands, 732 irreducible k-points): 30 s on 4 vCPUs (AMD EPYC).", "BoltzTraP2, band interpolation and search for valleys (8 atoms, 15 bands, 732 irreducible k-points): 24 s on 4 vCPUs (AMD EPYC).", "Together these used 44 vCPU-minutes."]}}